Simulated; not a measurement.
{"formula": "Ga2O3", "space_group": "R-3c", "property": "a dopant's or impurity's charge states, levels and formation energy", "of": {"defect": "Zn on Ga's site"}, "series": ["Guests on Ga's site in Ga2O3 (R-3c)", "Zn on Ga's site in different crystals"], "results": {"r²SCAN": {"method": {"name": "r²SCAN supercell at one k-point, searched from several starting structures in PBEsol, corrected for its size, and set against HSE06's band edges, with the energies of the states that are stable or nearly so from a larger supercell of 190 atoms", "program": "VASP 6.6.1 for the supercells and the alignment of the band edges, and our DFT code for the host's permittivities, gap in HSE06 and competing phases, with our own scripts for the search, the relaxations and the size correction", "known_error": "As it's run here, 23 levels of single acceptors were 0.20 eV from measured ones on average, or 48% of their mean depth, and mostly too deep. It gave no value for 1 more, which may be the harder ones. The tests of the method as it's run here weren't blind: the calculation, and our rules for which values count, were refined after results on those cases had been seen, though nothing was fitted to them. With earlier builds and no larger supercell, a blind test missed our pass mark on 15 acceptors, whose depths were 0.20 eV from measured ones on average (75% of the mean depth), and mostly too large. Localised holes have come out as much as 0.8 eV too deep, which for Zn in Ga₂O₃ was 108% of the measured depth. Formation energies were checked only for 8 interstitial 3d metals in Si, and were 0.43 eV (16%) from measured ones on average, and mostly too low.", "formation_energies": "They are VASP's, all lowered by 0.03 eV, which is our DFT code's difference from it on single points at a charge of −1, each with its own elements. That is because VASP's PAW files here are lighter."}, "values": {"host_band_gap_in_HSE06_eV": 4.64, "stable_charges": [1, 0, -1], "transition_levels": [{"charges": "+1/0", "above_valence_band_eV": null, "below_conduction_band_eV": null}, {"charges": "0/-1", "rests_on": "the carrier's orbital in the distorted cell without it, which avoids self-interaction", "above_valence_band_eV": 1.43, "below_conduction_band_eV": 3.21, "kind": "hole localised at the defect"}], "formation_energy_with_fermi_level_at_valence_band_top_eV": {"+1": 1.37, "0": 2.19, "-1": 3.62}, "formation_energy_with_fermi_level_in_mid_gap_eV": 1.3, "growth_for_these_energies": {"favours_the_defect": "most", "chemical_potentials_from_elements_at_0_K_eV": {"Zn": -2.65, "Ga": -3.53}, "in_equilibrium_with": ["O₂ gas at 1000 K and 1 bar", "solid ZnGa₂O₄ from the Materials Project"]}, "unpaired_electrons": {"+1": 2, "0": 1, "-1": 0}}, "bader_charges": {"method": "Bader's partition of r²SCAN's density in our DFT code, on VASP's structures and spins, in units of e. They are usually much smaller than formal charges.", "by_the_cell's_charge": {"+1": {"guest": 1.52, "atom_that_it_replaces": 2.01, "nearest_neighbours": [{"element": "O", "count": 6, "mean_charge": -1.2, "in_the_perfect_crystal": -1.34}]}, "−1": {"guest": 1.37, "atom_that_it_replaces": 2.01, "nearest_neighbours": [{"element": "O", "count": 6, "mean_charge": -1.34, "in_the_perfect_crystal": -1.34}]}}}, "second_code": {"method": "Our DFT code repeated the stable states in r²SCAN as single points on VASP's structures and spins, with its own PAW files and its own energies of the elements. It then searched each for a lower electronic state, with the spin free and the atoms held. The structures, the band edges, any change in a larger supercell and any hydrogen-like estimate are taken from the first calculation, so those aren't checked. For a localised carrier only the closed shell at its structure was repeated, since its energy is taken from that.", "levels_above_valence_band": {"(0/−1)": {"VASP_eV": 1.43, "dft_eV": 1.37, "difference_as_percent_of_the_gap": -1.3}}, "formation_energy_from_the_elements_in_mid_gap": {"VASP_eV": 2.21, "dft_eV": 2.18, "difference_as_percent": -1.2}, "search_by_charge": {"+1": "It found no state more than 0.05 eV lower.", "−1": "It found no state more than 0.05 eV lower."}}}, "HSE06": {"method": {"name": "HSE06 supercell at one k-point, with the atoms relaxed from where r²SCAN left them after a search in PBEsol, and also from where the other hybrid did, and corrected for its size, with r²SCAN's changes of energy in a larger supercell of 190 atoms", "program": "Our DFT code, after the semilocal runs in VASP 6.6.1, with our own scripts for the search, the relaxations and the size correction", "known_error": "As it's run here, 22 levels of single acceptors were 0.12 eV from measured ones on average, or 29% of their mean depth. It gave no value for 2 more, which may be the harder ones. The tests of the method as it's run here weren't blind: the calculation, and our rules for which values count, were refined after results on those cases had been seen, though nothing was fitted to them. It usually binds a localised hole less deeply than the study in r²SCAN does."}, "values": {"host_band_gap_eV": 4.64, "stable_charges": [1, 0, -1], "transition_levels": [{"charges": "+1/0", "above_valence_band_eV": 0.57, "below_conduction_band_eV": 4.07}, {"charges": "0/-1", "above_valence_band_eV": 0.72, "below_conduction_band_eV": 3.91}], "capture_of_a_carrier": {"charge_before": 0, "captures": "electron", "zero_phonon_line_eV": 3.91, "relaxation_energy_eV": 0.73, "mean_phonon_energy_meV": 63, "huang_rhys_factor": 11.5, "classical_barrier_to_nonradiative_capture_eV": 3.49, "emission_peak_if_radiative_eV": 3.19, "emission_width_at_300_K_eV": 0.55}}}, "DD-RSH-CAM": {"method": {"name": "DD-RSH-CAM supercell at one k-point, with the atoms relaxed from where r²SCAN left them after a search in PBEsol, and also from where the other hybrid did, and corrected for its size, with r²SCAN's changes of energy in a larger supercell of 190 atoms", "program": "Our DFT code, after the semilocal runs in VASP 6.6.1, with our own scripts for the search, the relaxations and the size correction", "known_error": "As it's run here, 20 levels of single acceptors were 0.53 eV from measured ones on average, or 122% of their mean depth, and mostly too deep. We count that as a miss. It gave no value for 4 more, which may be the harder ones. The tests of the method as it's run here weren't blind: the calculation, and our rules for which values count, were refined after results on those cases had been seen, though nothing was fitted to them. Localised holes have come out over 1 eV too deep, which for Li in MgO is over 150% of the measured depth."}, "values": {"host_band_gap_eV": 5.89, "stable_charges": [1, -1], "further_charges_may_be_stable": true, "transition_levels": [{"charges": "+1/-1", "above_valence_band_eV": 1.71, "below_conduction_band_eV": 4.19}]}}}, "agreement": "The functionals r²SCAN, HSE06 and DD-RSH-CAM agree that this defect can turn positive (a donor level) or negative (an acceptor level), but not on its charges: in r²SCAN and HSE06 it is stable at a charge of +1, 0 and −1; in DD-RSH-CAM at +1 and −1. A level counts here however deep it is, and needn't dope the crystal. Further charges may be stable in DD-RSH-CAM. The one level that can be compared is (0/−1): r²SCAN and HSE06 put it 31% and 16% of the way up their gaps, and differ by 15% of the gap. Levels that aren't settled in r²SCAN are left out of this comparison, and may differ more. These results aren't independent: the hybrids start from r²SCAN's structures and spins, or from each other's, and try no other charge, and r²SCAN takes HSE06's band edges.", "formation_energy_from_the_elements_in_mid_gap": {"about": "The guest comes from its element at 0 K, and any atom that it replaces returns to its own, so no compound limits their chemical potentials. The Fermi level is in the middle of HSE06's gap, and each method has its own lowest charge there. The elements have r²SCAN's structures and magnetic orders in each method, but for weak moments and moves worth under 0.05 eV, and any change that r²SCAN found in a larger supercell is added in each. Unless it's noted otherwise, the r²SCAN and rev-vdW-DF2 values are VASP's, shifted by our DFT code's difference from it on single points in r²SCAN. The HSE06 value comes from the same code and supercells as its levels, with no dispersion forces. The rev-vdW-DF2 value comes from single points in VASP on r²SCAN's structures and spins, at each charge within 0.5 eV of the lowest in r²SCAN. HSE06's and rev-vdW-DF2's formation energies haven't been checked against measurements.", "r²SCAN": {"program": "VASP, shifted towards our DFT code", "charge": -1, "energy_eV": 2.18}, "HSE06": {"program": "our DFT code", "charge": -1, "energy_eV": 2.14, "by_charge_with_fermi_level_at_valence_band_top_eV": {"+1": 3.17, "0": 3.74, "−1": 4.46}}, "rev-vdW-DF2": {"program": "VASP, shifted towards our DFT code", "charge": -1, "energy_eV": 2.19}, "agreement": {"on_the_sign": "they agree", "spread_eV": 0.05, "spread_as_percent_of_the_mean_size": 2}}, "explaining_quantities": {"about": "These are for the first supercell, and the charges that came out stable, except those whose energy is only an estimate. Each functional relaxes from the last one's structure, and stops once it's predicted to gain under 8 meV more (16 in r²SCAN, after its first step), so distances may be a few hundredths of an Å off its own minimum, or still the last one's. One k-point can split bonds that should be equal, by as much as 6% for a soft centre in a narrow gap, and so a splitting of that size doesn't show a real distortion. A guest's move off its site may be false too. Orbitals are Kohn–Sham ones at the supercell's one k-point, which misses the band edges, and count from that functional's own valence-band top with no correction for the cell's charge, so they aren't transition levels. The nearest atoms needn't all be bonded.", "host_band_edges_on_r²SCAN's_structure_with_the_mean_potentials_aligned": {"r²SCAN": {"valence_band_top_eV": 0.0, "conduction_band_bottom_eV": 3.54}, "HSE06": {"valence_band_top_eV": -0.8, "conduction_band_bottom_eV": 3.83}}, "host_static_permittivity_in_r²SCAN_principal_values": [12.3, 12.3, 18.1], "r²SCAN": {"moments_and_shares": "within VASP's atomic spheres", "nearest_atoms_of_the_replaced_atom_Å": {"O": [1.93, 1.93, 1.93, 2.07, 2.07, 2.07]}, "by_charge": {"+1": {"nearest_atoms_Å": {"O": [1.96, 1.97, 1.97, 2.09, 2.09, 2.09]}, "guest_off_its_site_Å": 0.03, "largest_move_of_a_host_atom_Å": 0.05, "the_cell's_moment_μB": 2, "moment_on_the_guest_μB": 0.2, "highest_filled_orbital": {"eV": -0.1, "percent_on_the_guest": 0}, "lowest_empty_orbital": {"eV": 0.22, "percent_on_the_guest": 16}}, "0": {"nearest_atoms_Å": {"O": [1.94, 1.95, 2.0, 2.06, 2.06, 2.16]}, "guest_off_its_site_Å": 0.02, "largest_move_of_a_host_atom_Å": 0.09, "percent_of_the_trapped_carrier_on_the_guest": 34}, "-1": {"nearest_atoms_Å": {"O": [1.97, 1.98, 1.98, 2.22, 2.22, 2.22]}, "guest_off_its_site_Å": 0.12, "largest_move_of_a_host_atom_Å": 0.1, "the_cell's_moment_μB": 0, "highest_filled_orbital": {"eV": 0.47, "percent_on_the_guest": 21}, "lowest_empty_orbital": {"eV": 4.79, "percent_on_the_guest": 1}}}}, "HSE06": {"moments_and_shares": "Hirshfeld's and Voronoi's, in our DFT code", "nearest_atoms_of_the_replaced_atom_Å": {"O": [1.93, 1.93, 1.93, 2.07, 2.07, 2.07]}, "by_charge": {"+1": {"nearest_atoms_Å": {"O": [1.91, 1.92, 1.93, 2.18, 2.42, 2.53]}, "guest_off_its_site_Å": 0.28, "largest_move_of_a_host_atom_Å": 0.22, "the_cell's_moment_μB": 2, "moment_on_the_guest_μB": 0.04, "highest_filled_orbital": {"eV": 0.0, "percent_on_the_guest": 6}, "lowest_empty_orbital": {"eV": 1.59, "percent_on_the_guest": 3}}, "0": {"nearest_atoms_Å": {"O": [1.96, 1.97, 2.01, 2.08, 2.08, 2.18]}, "guest_off_its_site_Å": 0.02, "largest_move_of_a_host_atom_Å": 0.1, "the_cell's_moment_μB": 1, "moment_on_the_guest_μB": 0.14, "highest_filled_orbital": {"eV": 0.17, "percent_on_the_guest": 9}, "lowest_empty_orbital": {"eV": 1.1, "percent_on_the_guest": 15}}, "-1": {"no_atom_moved_in_this_functional": true, "nearest_atoms_Å": {"O": [1.97, 1.98, 1.98, 2.22, 2.22, 2.22]}, "guest_off_its_site_Å": 0.12, "largest_move_of_a_host_atom_Å": 0.1, "the_cell's_moment_μB": 0, "highest_filled_orbital": {"eV": 0.29, "percent_on_the_guest": 10}, "lowest_empty_orbital": {"eV": 5.91, "percent_on_the_guest": 1}}}}, "DD-RSH-CAM": {"moments_and_shares": "Hirshfeld's and Voronoi's, in our DFT code", "nearest_atoms_of_the_replaced_atom_Å": {"O": [1.93, 1.93, 1.93, 2.07, 2.07, 2.07]}, "by_charge": {"+1": {"nearest_atoms_Å": {"O": [1.91, 1.92, 1.95, 2.2, 2.46, 2.61]}, "guest_off_its_site_Å": 0.33, "largest_move_of_a_host_atom_Å": 0.24, "the_cell's_moment_μB": 2, "moment_on_the_guest_μB": 0.02, "highest_filled_orbital": {"eV": -0.05, "percent_on_the_guest": 3}, "lowest_empty_orbital": {"eV": 3.85, "percent_on_the_guest": 3}}, "-1": {"nearest_atoms_Å": {"O": [1.99, 1.99, 1.99, 2.22, 2.22, 2.23]}, "guest_off_its_site_Å": 0.12, "largest_move_of_a_host_atom_Å": 0.11, "the_cell's_moment_μB": 0, "highest_filled_orbital": {"eV": 0.17, "percent_on_the_guest": 5}, "lowest_empty_orbital": {"eV": 7.24, "percent_on_the_guest": 1}}}}}, "structure": {"host": {"relaxed_in": "r²SCAN", "relaxed_by": "our DFT code", "cell": {"a": 4.986, "c": 13.444}, "sites": [["Ga", "12c", 0, 0, 0.1446], ["O", "18e", 0.3036, 0, 0.25]], "starting_structure": "a measured one from the Crystallography Open Database"}, "defect_in_r²SCAN": {"supercell_vectors_Å": [[-4.986, -8.635, 0.0], [-9.971, 0.0, 0.0], [-4.986, -2.878, -8.962]], "the_16_nearest_atoms_from_the_guest_by_charge_Å": {"+1": [["O", -1.77, 0.13, -0.85], ["O", 1.0, 1.46, -0.85], ["O", 0.78, -1.6, -0.85], ["O", -0.78, 1.32, 1.42], ["O", 1.53, 0.02, 1.43], ["O", -0.75, -1.34, 1.42], ["Ga", 0.0, 0.0, 2.84], ["Ga", -2.51, 1.45, 0.56], ["Ga", 2.51, 1.45, 0.55], ["Ga", 0.0, -2.9, 0.56], ["Ga", -2.49, -1.46, -1.69], ["Ga", -0.01, 2.89, -1.68], ["Ga", 2.51, -1.44, -1.69], ["O", -1.73, 2.74, -0.85], ["O", -1.5, -2.88, -0.85], ["O", 3.24, 0.13, -0.85]], "0": [["O", 1.0, 1.45, -0.82], ["O", 0.78, -1.58, -0.83], ["O", -1.8, 0.15, -0.85], ["O", -0.74, 1.31, 1.41], ["O", -0.73, -1.31, 1.41], ["O", 1.57, 0.01, 1.48], ["Ga", 0.04, 0.0, 2.82], ["Ga", -2.48, 1.43, 0.56], ["Ga", 2.5, 1.42, 0.6], ["Ga", 0.02, -2.88, 0.58], ["Ga", -2.49, -1.43, -1.65], ["Ga", 0.0, 2.88, -1.66], ["Ga", 2.52, -1.44, -1.66], ["O", -1.5, -2.87, -0.83], ["O", -1.72, 2.76, -0.83], ["O", 3.26, 0.13, -0.82]], "-1": [["O", 1.04, 1.51, -0.73], ["O", 0.79, -1.66, -0.73], ["O", -1.83, 0.15, -0.73], ["O", -0.78, 1.34, 1.58], ["O", 1.55, 0.0, 1.58], ["O", -0.78, -1.35, 1.58], ["Ga", 0.0, 0.0, 2.86], ["Ga", 2.46, 1.42, 0.71], ["Ga", -2.47, 1.41, 0.71], ["Ga", 0.0, -2.85, 0.71], ["Ga", 0.0, 2.88, -1.52], ["Ga", 2.49, -1.45, -1.52], ["Ga", -2.5, -1.44, -1.52], ["O", 3.25, 0.12, -0.71], ["O", -1.73, 2.76, -0.71], ["O", -1.52, -2.88, -0.7]]}}}, "notes": {"on all the methods": ["Charges from +1 to −1 were calculated, in a supercell of 80 atoms whose images lie 10.0 Å apart. There, at one mean-value k-point, away from Γ, VASP relaxed 44 defect structures with PBEsol, and then, with r²SCAN, the best at each charge that the defect held. A relaxation stops, often at its first step in the second functional, once it is predicted to gain under 4 meV more in the first or 8 meV in the second (16 after its first step), and that gain is counted. One that runs out of steps may have up to 50 meV left. The size correction (after Kumagai and Oba) uses a static permittivity of 12.3 to 18.1 by axis. Of the structures in PBEsol, 12 began from random distortions, at charges of +1, 0 and −1. Where PBEsol left other forms near the best there, the lowest few were relaxed in r²SCAN too. Last, at +1, 16 in PBEsol began with two of the host's O atoms joined. That stage found no clearly lower state that is counted.", "Only the nearest neighbours are listed, so longer bonds may be left out.", "Every value leaves out spin–orbit coupling, which in r²SCAN hardly changes the host's gap.", "The host was relaxed with its symmetry kept. On a coarser k-mesh that both codes took, VASP's gap with the supercell's PAW files differs from our DFT code's in HSE06 by −0.019 eV (−0.4%), and in DD-RSH-CAM by −0.041 eV (−0.7%). The conduction-band bottom is set by our DFT code's gap, so depths below it from VASP's cells would change by as much against VASP's own.", "DD-RSH-CAM's share of exact exchange comes from the electronic permittivity in r²SCAN, and wasn't made self-consistent. Fitted to the screening in the random-phase approximation on r²SCAN's bands, its inverse range is 1.53 Å⁻¹.", "The search can still miss a lower structure. In 91 settled defects of a random sample, twelve further random starting structures at each charge that they held lowered the least energy at some Fermi level by over 0.1 eV in 11, in r²SCAN's first supercell. The median of those falls was 0.4 eV (17% of the gap), and the largest 1.9 eV. Counting unstable charges too, 27 of 424 states fell by over 0.1 eV. This record's values include no such further random structures.", "To scale any error here, 0.1 eV is 2.2% of this crystal's gap in HSE06. The tests and other runs of ours that the methods' notes cite mostly used earlier builds of the programs."], "on r²SCAN": ["Aligned by the mean electrostatic potential, HSE06's valence-band top lies 0.80 eV below r²SCAN's, and its conduction-band bottom 0.29 eV above r²SCAN's, whose gap is 3.54 eV with the supercell's settings. Unless it is said below, a deep level stays put while those edges move, so its depth changes by that edge's shift.", "With r²SCAN, VASP also relaxed the states that are stable or nearly so in a larger supercell, of 190 atoms whose images lie 13.3 Å apart, and corrected them likewise. That changed their energies by −0.02 eV at +1, +0.03 eV at 0, +0.02 eV at 0 with the hole trapped and −0.03 eV at −1. The results include those changes, while the structures and the relaxation that follows a capture are the first cell's. Any other charge takes the change of the nearest one that was repeated without a trapped carrier. Counting from the valence-band top, the first cell alone gave (+1/0) unsettled at 0.78 eV; (0/−1) at 1.47 eV.", "The level (+1/0) isn't settled, since if the localised hole comes out too deep, it comes out too near the valence band. The crossing (+1/−1) doesn't depend on that, and lies 1.12 eV above the valence-band top. At the level (0/−1) the hole is localised on a single Zn (one with 6 O neighbours). Its energy is taken from the orbital that it empties, in the distorted cell with that orbital filled, since r²SCAN would spread it out, and moves with the valence-band top from r²SCAN to HSE06.", "At a charge of −1, it has 6 O at 1.97 to 2.22 Å, where Ga had 6 O at 1.93 to 2.07 Å. At a charge of +1, with two unpaired electrons and 73% of the atoms' spin on six O and one Zn, it has 6 O at 1.96 to 2.09 Å, where Ga had 6 O at 1.93 to 2.07 Å. At a charge of 0 the defect has the localised hole. 34% of its orbital is on one Zn, with 51% in all on four O nearby. The Zn's 6 bonds to O, of 1.97 to 2.22 Å, change by between −0.16 and +0.02 Å.", "The following capture's numbers are only for information, and aren't settled, since the carrier is loosely trapped, and in an earlier test in GaN such a one's emission came out 0.8 eV too low, or 23% of its gap. At a charge of 0 the defect can capture an electron from the conduction-band bottom, which frees 3.21 eV. The atoms then move, by 1.7 amu^½ Å in mass-weighted distance, and give 0.82 eV to phonons, so the emission peaks at 2.39 eV. Of that relaxation, 0.37 eV is the correction for the cell's size, mostly for the ions' polarisation beyond it. The motion and its forces are only those within the cell. By the forces that set off that motion, the phonons' mean energy is 67 meV, and so the Huang–Rhys factor is 12. That makes the band 0.55 eV wide at half its height in the cold, and 0.60 eV at 300 K. The two states' parabolas cross 1.7 eV up, which is the classical barrier to capture without light. Any error in HSE06's gap passes into these energies.", "By this method a hole also traps itself in the perfect crystal, by 0.56 eV, so no more than the rest of its depth binds it to the defect.", "These numbers aren't settled, and are only for information. Counted from the valence-band top, the runs put the level (+1/0) at 0.82 eV.", "O₂ is taken as no richer than at 1000 K and 1 bar, and all else is at 0 K. With the Fermi level less than 1.02 eV below the conduction-band bottom its energy is below zero, so it would form until it had pushed the Fermi level back.", "In GaN, two holes that spread as far over their neighbours as this one still came out about 0.2 eV too deep, or 6% of its gap, in the larger supercell. HSE06 often makes so wide a gap too narrow, by a few tenths of an eV or, in the widest, by over 2 eV, so levels may lie further from one edge or both than is given, and one just inside the true gap may be missed. The edges' error also passes into the formation energies of charged states, and of those with a shallow or localised carrier.", "The chemical potentials rest on energies at 0 K in r²SCAN, by our DFT code, of the elements, the host and any competing phases, each relaxed within its symmetry and searched for lower magnetic states in small cells. Those phases were picked from lists of known and predicted crystals by earlier calculations and learned potentials' estimates, so one may have been missed. Unmeasured cells that seem to be only the host with a little of the guest weren't counted.", "Between the charges +1 and −1 this Zn's Bader charge changes by only 0.15 e, so the carriers that make that difference probably lie mostly on the host's atoms."], "on HSE06": ["Our DFT code then relaxed the perfect cell and six of the defect's structures in HSE06, on the same lattice. The perfect cell's atoms hardly moved. The valence-band top and the gap of 4.64 eV are HSE06's by our DFT code for the crystal's own cell, whose atoms were relaxed likewise, but on a k-mesh and with its symmetry kept. That hardly changed the gap.", "At each structure's end our DFT code searched for a lower electronic state, with the net spin free. The atoms were held in that search, so it can miss a state that is lower only once they have moved. For the states that count it found none more than 0.03 eV lower.", "At a charge of +1 the defect was also relaxed from the structure and spin that it has in DD-RSH-CAM, which gave the state that counts, whose gain on relaxing is from there. At a charge of 0 the defect was also relaxed from the structure and spin that it has in DD-RSH-CAM, which gave no clearly lower state that it holds tightly.", "With r²SCAN, VASP also relaxed the states that are stable or nearly so in a larger supercell, of 190 atoms whose images lie 13.3 Å apart, and corrected them likewise. That changed their energies by −0.02 eV at +1, +0.02 eV at 0 and −0.03 eV at −1. HSE06 wasn't run in that cell, and its energies at those charges are given the same changes. Any other charge takes the change of the nearest one that was repeated without a trapped carrier. Where its own hole is spread and not trapped, that state takes the change of the one without it.", "As the Fermi level rises through the gap, the defect's charge goes from +1 to 0, then −1. (+1/0) lies 0.57 eV above the valence-band top and 4.07 eV below the conduction-band bottom. (0/−1) lies 0.72 eV above the valence-band top and 3.91 eV below the conduction-band bottom.", "Counting from the valence-band top, the study from r²SCAN's energies, in the same gap, has (+1/0) unsettled at 0.82 eV; (0/−1) at 1.43 eV. That study's energy at a charge of 0 isn't plain r²SCAN's, whose self-interaction tends to spread a carrier. The trapped hole's energy is taken from its orbital, as calculated in the same structure without that carrier.", "At a charge of −1, it has 6 O at 1.97 to 2.22 Å, where Ga had 6 O at 1.93 to 2.07 Å. At a charge of 0, with one unpaired electron and 82% of the atoms' spin on four O and one Zn, it has 6 O at 1.96 to 2.18 Å, where Ga had 6 O at 1.93 to 2.07 Å. At a charge of +1, with two unpaired electrons and 74% of the atoms' spin on two O, it has 4 O at 1.91 to 2.18 Å, where Ga had 6 O at 1.93 to 2.07 Å (of which 2 O are now 2.42 to 2.53 Å away), and lies 0.3 Å off the site.", "The defect's own relaxation in HSE06 gained 0.06 eV at +1, 0.03 eV at 0 and 0.00 eV at −1. With self-interaction taken out, the study in r²SCAN traps a hole 1.43 eV from the valence-band top, at a charge of 0. Methods can differ by half an eV or more on such a carrier, even on one structure.", "At a charge of 0 the defect can capture an electron from the conduction-band bottom, which frees 3.91 eV. The atoms then move, by 1.6 amu^½ Å in mass-weighted distance, and give 0.73 eV to phonons, so the emission peaks at 3.19 eV. Of that relaxation, 0.36 eV is the correction for the cell's size, mostly for the ions' polarisation beyond it. The motion and its forces are only those within the cell. By the forces that set off that motion, the phonons' mean energy is 63 meV, and so the Huang–Rhys factor is 12. That makes the band 0.51 eV wide at half its height in the cold, and 0.55 eV at 300 K. The two states' parabolas cross 3.5 eV up, which is the classical barrier to capture without light. Any error in HSE06's gap passes into these energies. Stiff modes rule the phonons' mean energy, so the Huang–Rhys factor is a lower bound. This hybrid's light, as it's calculated here, wasn't checked against measurement.", "The charge 0 is stable by only 0.08 eV, which is within this method's error, so it may not be stable at all. HSE06 often makes so wide a gap too narrow, by a few tenths of an eV or, in the widest, by over 2 eV, so levels may lie further from one edge or both than is given, and one just inside the true gap may be missed.", "The search can miss holes that are trapped on separate anions, and the hybrid was given a further start for them only where its notes say so, on one choice of atoms. So a state with several holes may lie lower than any here, by some tenths of an eV or more, which would move or add levels on the valence band's side."], "on DD-RSH-CAM": ["Our DFT code then relaxed the perfect cell and six of the defect's structures in DD-RSH-CAM, on the same lattice. The perfect cell's atoms moved by up to 0.01 Å, which gained 0.00 eV, and the defect's structures were given the same moves beforehand. The valence-band top and the gap of 5.89 eV are DD-RSH-CAM's by our DFT code for the crystal's own cell, whose atoms were relaxed likewise, but on a k-mesh and with its symmetry kept. That hardly changed the gap. DD-RSH-CAM's share of exact exchange falls from 100% at short range to 25% at long range, which is the inverse of the crystal's electronic permittivity, and is half way between at 0.3 Å.", "At each structure's end our DFT code searched for a lower electronic state, with the net spin free. The atoms were held in that search, so it can miss a state that is lower only once they have moved. For the states that count it found none more than 0.03 eV lower.", "At a charge of +1 the defect was also relaxed from the structure and spin that it has in HSE06, which gave no clearly lower state that it holds tightly. At a charge of 0 the defect was also relaxed from the structure and spin that it has in HSE06, which gave no clearly lower state that it holds tightly.", "With r²SCAN, VASP also relaxed the states that are stable or nearly so in a larger supercell, of 190 atoms whose images lie 13.3 Å apart, and corrected them likewise. That changed their energies by −0.02 eV at +1, +0.02 eV at 0 and −0.03 eV at −1. DD-RSH-CAM wasn't run in that cell, and its energies at those charges are given the same changes. Any other charge takes the change of the nearest one that was repeated without a trapped carrier. Where its own hole is spread and not trapped, that state takes the change of the one without it.", "As the Fermi level rises through the gap, the defect's charge goes from +1 to −1. (+1/−1) lies 1.71 eV above the valence-band top and 4.19 eV below the conduction-band bottom. It takes more than one electron at once, but there the charge 0 lies 0.04 eV higher, so near that a negative U isn't shown.", "Counting from the valence-band top, the study from r²SCAN's energies, in HSE06's gap of 4.6 eV, has (+1/0) unsettled at 0.82 eV; (0/−1) at 1.43 eV. That puts (0/−1) 3.21 eV below HSE06's conduction-band bottom. That study's energy at a charge of 0 isn't plain r²SCAN's, whose self-interaction tends to spread a carrier. The trapped hole's energy is taken from its orbital, as calculated in the same structure without that carrier.", "At a charge of −1, it has 6 O at 1.99 to 2.23 Å, where Ga had 6 O at 1.93 to 2.07 Å. At a charge of +1, with two unpaired electrons and 85% of the atoms' spin on two O, it has 4 O at 1.91 to 2.20 Å, where Ga had 6 O at 1.93 to 2.07 Å (of which 2 O are now 2.46 to 2.61 Å away), and lies 0.3 Å off the site.", "The defect's own relaxation in DD-RSH-CAM gained 1.20 eV at +1, 0.56 eV at 0 and 0.01 eV at −1. With self-interaction taken out, the study in r²SCAN traps a hole 1.43 eV from the valence-band top, at a charge of 0. Methods can differ by half an eV or more on such a carrier, even on one structure.", "The following capture's numbers are only for information, and aren't settled, since one of its two states isn't counted as stable. At a charge of 0 the defect can capture an electron from the conduction-band bottom, which frees 4.23 eV. The atoms then move, by 3.1 amu^½ Å in mass-weighted distance, and give 1.58 eV to phonons, so the emission peaks at 2.65 eV. Of that relaxation, 0.38 eV is the correction for the cell's size, mostly for the ions' polarisation beyond it. The motion and its forces are only those within the cell. By the forces that set off that motion, the phonons' mean energy is 51 meV, and so the Huang–Rhys factor is 31. That makes the band 0.67 eV wide at half its height in the cold, and 0.77 eV at 300 K. The two states' parabolas cross 1.1 eV up, which is the classical barrier to capture without light. Any error in DD-RSH-CAM's gap passes into these energies. This capture is at the level (0/−1), 1.67 eV above the valence-band top and 4.23 eV below the conduction-band bottom. That isn't among the levels above, since the state at a charge of 0 misses being stable by 0.04 eV where it comes nearest. In that state, with one unpaired electron and 82% of the atoms' spin on one O, it has 6 O at 1.97 to 2.17 Å, where Ga had 6 O at 1.93 to 2.07 Å.", "In our tests on oxides of Zn, Cd or main-group metals, DD-RSH-CAM's gap was usually wider than the measured one, in nine of them by 0.7 eV on average. So this gap may be too wide, and levels may lie nearer one edge or both than is given.", "The search can miss holes that are trapped on separate anions, and the hybrid was given a further start for them only where its notes say so, on one choice of atoms. So a state with several holes may lie lower than any here, by some tenths of an eV or more, which would move or add levels on the valence band's side."]}, "run_times": ["HSE06 single point, with a search for lower states, in our DFT code (80 atoms): 212 s on 8 vCPUs (AMD EPYC).", "HSE06 relaxation, with a search for lower states, in our DFT code (80 atoms): 111 s on 8 vCPUs (AMD EPYC).", "HSE06 band edges of the host in our DFT code (10 atoms): 11 s on 16 vCPUs (AMD EPYC).", "HSE06 relaxation of the host's own cell in our DFT code (10 atoms): 19 s on 8 vCPUs (AMD EPYC).", "HSE06 relaxation, with a search for lower states, in our DFT code, 6 runs (80 atoms): 12 to 44 s each on one H200.", "DD-RSH-CAM single point, with a search for lower states, in our DFT code (80 atoms): 341 s on 8 vCPUs (AMD EPYC).", "DD-RSH-CAM relaxation, with a search for lower states, in our DFT code (80 atoms): 235 s on 8 vCPUs (AMD EPYC).", "DD-RSH-CAM band edges of the host in our DFT code (10 atoms): 16 s on 16 vCPUs (AMD EPYC).", "DD-RSH-CAM relaxation of the host's own cell in our DFT code (10 atoms): 51 s on 8 vCPUs (AMD EPYC).", "DD-RSH-CAM band edges of the host in our DFT code (10 atoms): 34 s on 8 vCPUs (AMD EPYC).", "DD-RSH-CAM relaxation, with a search for lower states, in our DFT code, 6 runs (80 atoms): 20 to 81 s each on one H200.", "HSE06 single point, with a search for lower states, in our DFT code (80 atoms): 10 s on one H200.", "DD-RSH-CAM single point, with a search for lower states, in our DFT code (80 atoms): 11 s on one H200.", "HSE06 single point of a reference in our DFT code, 2 runs (2 to 4 atoms): 28 to 37 s each on 8 vCPUs (AMD EPYC).", "r²SCAN single point, with a search for lower states, in our DFT code, 4 runs (80 atoms): 33 to 238 s each on 8 vCPUs (AMD EPYC, Intel Xeon).", "r²SCAN single point of a reference in our DFT code, 2 runs (2 to 4 atoms): 4 to 6 s each on 8 vCPUs (AMD EPYC)."]}